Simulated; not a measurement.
{"formula": "YbMgGa4", "space_group": "P-6m2", "property": "plasma frequency and Fermi velocity", "method": {"name": "r²SCAN", "program": "The DFT code and BoltzTraP2 26.3.1", "known_error": "In our tests on 28 metals, its plasma frequencies missed the measured ones by 13% in the median and were mostly too high, most of all in the magnets Fe and FeSn, at 1.7 and 2.6 times the measured."}, "notes": ["BoltzTraP2 interpolated the bands from 336 irreducible k-points. The sums over the Fermi surface are at 300 K, without spin–orbit coupling. The plasma frequency is Drude's, unscreened. All electrons are taken to have one mean free path λ, which isn't calculated. Correlations that make electrons heavier are left out.", "The remaining notes are on the crystal's structure and ground state.", "r²SCAN binds trivalent Yb too weakly, by about 0.6 eV for each Yb atom beyond its usual error, and divalent YbCl₂ by 0.4, in our tests against measurement. It also puts Yb's filled 4f levels too high, which narrows the gap of a compound of divalent Yb or closes it."], "values": {"plasma_frequency_eV": 3.1, "rms_fermi_velocity_1e5_m_per_s": 5.53, "resistivity_times_mean_free_path_1e-16_ohm_m2": 30.7, "lowest_plasma_frequency_eV": 2.17, "highest_plasma_frequency_eV": 3.48, "resistivity_times_mean_free_path_along_best_axis_1e-16_ohm_m2": 25.1, "resistivity_times_mean_free_path_along_worst_axis_1e-16_ohm_m2": 55.6}, "structure": {"cell": {"a": 4.352, "c": 6.931}, "sites": [["Yb", "1a", 0, 0, 0], ["Mg", "1b", 0, 0, 0.5], ["Ga", "2h", "1/3", "2/3", 0.2118], ["Ga", "2i", "2/3", "1/3", 0.3027]], "relaxed_in": "r²SCAN", "starting_structure": "a calculated one from the Open Quantum Materials Database"}, "ground_state": {"method": "r²SCAN", "program": "dft", "energy_above_hull_meV_per_atom": 0, "magnetic_order": "none"}, "notes_on_the_results": {"notes": ["The plasma frequency is 3.48 eV in the ab plane and 2.17 along c, with a root mean square of 3.10. On their own k-mesh, these sums have 0.23 states per eV and atom at the Fermi level.", "The resistivity times λ is 25.1 × 10⁻¹⁶ Ω m² in the ab plane and 55.6 along c, with a harmonic mean of 30.7."]}, "run_times": {"this_property": ["r²SCAN single point with band energies, 2 runs (6 atoms, 486 k-points): 21 s (bands at 64 k-points) and 32 s (bands at 162 k-points) on 4 vCPUs (AMD EPYC).", "r²SCAN single point with band energies, 3 runs (6 atoms, 486 k-points): from 16 s (bands at 320 k-points) to 19 s (bands at 336 k-points) on 16 vCPUs (AMD EPYC), summing to 51 s.", "BoltzTraP2, band interpolation and Boltzmann transport, 3 runs (6 atoms): from 8 s (6 bands, 64 irreducible k-points) to 15 s (7 bands, 162 irreducible k-points) on 4 vCPUs (AMD EPYC), summing to 36 s.", "Together these used 20 vCPU-minutes."]}}